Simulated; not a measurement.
{"formula": "FeNi5", "space_group": "Cmmm", "property": "optical response and colour of a metal", "method": {"name": "r²SCAN", "program": "dft", "known_error": "In our tests on 21 metals, its reflectance near 633 nm missed the measured one by 4 percentage points in the median, but by 19 to 28 in copper, TiN and AuAl₂, and in an earlier test by 38 in VN."}, "notes": ["The spectrum is that of independent particles, without local fields or spin–orbit coupling. The free electrons' damping isn't calculated, but taken as 0.1 eV. The transitions between bands are smeared by 0.1 eV, and their lifetimes, which would smooth peaks and dips, are left out.", "A reflectance is a flat surface's at normal incidence, and the colour is that of its mirror reflection in daylight. They and ε are means over polarisations. The film is free-standing and has that mean ε, and the sunlight is AM1.5G. The sphere is far smaller than the wavelength, and a value for a range is a mean over photon energy.", "These are the figures of the magnetic order that is given, and can change much with that order. The plasma energy and colour can be far off if the moments are false.", "The lowest plasmon is taken as the first energy at which ε₁ rises through zero with an ε₂ under 2, or under 5 if that zero is sharp. The strongest peak of energy loss can lie far higher. Over 8 eV ε₁ often grazes zero, so the plasmon can be many eV wide, and another zero could have counted. Its energy hasn't been tested against measurement.", "The remaining notes are on the crystal's structure and ground state.", "r²SCAN puts the magnetic metals Cr, Fe and Co too low in energy beside many of their compounds, so one that has been made can seem unstable, most of all where that element is among its competing phases.", "r²SCAN can give a metal moments that are too large, or that the real one lacks, and can choose the wrong order."], "values": {"unscreened_plasma_energy_of_free_electrons_eV": 6.56, "least_unscreened_plasma_energy_over_polarisations_eV": 6.39, "polarisation_of_plasmon_and_onset": "none, as they are those of the mean ε", "lowest_plasmon_eV": 11.57, "interband_onset_eV": null, "reflectance_percent": {"450 nm": 67, "550 nm": 67, "633 nm": 67, "650 nm": 67}, "permittivity_at_633_nm": {"ε1": -11, "ε2": 29}, "interband_ε2": {"0.5 eV": 42, "0.75 eV": 35, "1 eV": 36, "1.25 eV": 37, "1.5 eV": 32, "2 eV": 27, "3 eV": 13, "5 eV": 4.6}, "plasmonic_quality_−ε1/ε2_at_633_nm": 0.4, "colour_CIELAB": {"L*": 86, "a*": 0, "b*": 0, "C*": 1}, "sunlight_absorbed_by_an_opaque_piece_percent": 30, "daylight_through_a_10_nm_film_percent": 16, "width_of_hyperbolic_range_eV": 0.0, "absorption_of_a_small_sphere_in_water_um2_per_um3": {"400 to 700 nm": 12, "700 to 1350 nm": 3.8}, "mean_interband_ε2_from_800_to_2500_nm": 36}, "structure": {"cell": {"a": 3.505, "b": 10.454, "c": 3.514}, "sites": [["Fe", "2a", 0, 0, 0], ["Ni", "2c", 0.5, 0, 0.5], ["Ni", "4i", 0, 0.335, 0], ["Ni", "4j", 0, 0.1676, 0.5]], "relaxed_in": "r²SCAN", "starting_structure": "a calculated one from the Alexandria database"}, "ground_state": {"method": "r²SCAN", "program": "dft", "energy_above_hull_meV_per_atom": 3, "magnetic_order": "ferromagnetic"}, "notes_on_the_results": {"notes": ["The free electrons' plasma energy is 6.56 eV (6.5 along a, 6.4 along b and 6.8 along c). The mean ε₁ first rises through zero at 10.38 eV, but with an ε₂ of 2.2 that is too damped to count as a plasmon. With such a loss a zero counts only if its width is under a fifth of its energy, and this one's width is 8.48 eV. The lowest zero that is sharp, or has little loss, is the plasmon at 11.57 eV.", "Up to 8 eV, the mean ε₂ of the transitions between bands has a local peak of 5.5 at 6.7 eV. It is already over 1 at 0.3 eV, the lowest energy that is looked at, so no onset is given. A clear window, in which it stays under 1 just above the plasmon, is looked for only where the plasmon lies under 5 eV.", "At 633 nm, depending on the polarisation, it reflects 66% along a, 69% along b and 67% along c, a contrast of 3 points.", "The absorption of a small sphere of it in water has no strong, clear peak between 0.5 and 5 eV, but rises to 108 μm² per μm³ by 5 eV. The sphere's plasmon needs ε₁ near −3.5 and a small ε₂.", "From 6.45 eV to 6.54 eV, ε₁ is negative for one polarisation and positive for another. But to count as hyperbolic it has to be larger in size than ε₂ in both, and no such range is 0.05 eV wide. Within that stretch it comes nearest at 6.48 eV, where ε is −0.70 + 5.1i along a, −0.20 + 5.3i along b and 0.08 + 4.7i along c."]}, "run_times": {"this_property": ["r²SCAN single point with independent-particle optics (6 atoms, 1,344 k-points, 53 empty bands, spin-polarised): 47 min on 4 vCPUs (AMD EPYC)."]}}